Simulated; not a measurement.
{"property": "capture of carriers at a defect's level", "host": "β-Si₃N₄", "formula": "Si3N4", "space_group": "P6_3/m", "defect": "an interstitial Ta", "symbol": "Ta_i", "level": "(+3/+2)", "series": ["Capture at the levels of Ta_i in β-Si₃N₄", "Capture at the (+3/+2) level of Ta_i in β-Si₃N₄, alone and with a neighbouring defect", "Capture at the (+3/+2) level of interstitials in β-Si₃N₄", "Capture at the (+3/+2) level of interstitial Ta, in several hosts"], "method": "Every value is calculated by DFT, and not measured, in our plane-wave PAW DFT code. Each is under its method's name: the screened hybrid HSE06; DD-r²SCAN, which is r²SCAN with a share of 1/ε∞ = 0.248 of unscreened exact exchange; the middle-range hybrid HISS; or plain r²SCAN, whose gap is too narrow. The cell has 168 sites, on r²SCAN's lattice, with one mean-value k-point and smooth cutoffs centred on 480 eV (HSE06 and HISS) and 510 eV (DD-r²SCAN and r²SCAN). Each charge's start came from a search of many sites, shapes and spins in r²SCAN and HSE06. HSE06 relaxed those starts. To find two states that a downhill path joins, one charge's structure is then given the other charge and relaxed. Each method relaxed both states at those spins, and followed each along the line through the minima, with closed shells kept unpolarised. Lower electronic states were searched for at both minima's structures, and not at the other points. The points take a looser SCF tolerance than the default, which moved a test's energy by under 0.2 meV. Where the carrier leaves its orbital on the defect, the difference of the two curves is extended as a straight line. Levels have Kumagai and Oba's correction (Phys. Rev. B 89, 195205), and count from that method's own band edges. The ions beyond the cell are added, as a second vibration that a point charge displaces, to the relaxation energies, Huang–Rhys factors, light, barriers and cross-sections. Cross-sections follow Alkauskas, Yan and Van de Walle (Phys. Rev. B 90, 075202), on each method's anharmonic curves. All take HSE06's electron–phonon coupling with the bands within 26 meV of the edge, uncorrected for the cell's charge, and a point charge's Sommerfeld factor at HSE06's harmonic mean mass. That analysis is by our own code. There is no spin–orbit coupling, dispersion term, vibrational entropy or narrowing of the gap by vibrations.", "lab_check": {"result": "This kind missed most of the marks that were set before it was compared with measurements. Only its levels passed. The figures are HSE06's, mostly for Si, Ge and GaN, and no gate oxide or silicon nitride was checked.", "levels": "Passed in HSE06 and DD-r²SCAN, and missed in the other two. 55 of 57 were found, and missed by 0.13 eV on average (10% of the gap), and by up to 0.67. DD-r²SCAN's missed by 0.13, HISS's by 0.18 and r²SCAN's by 0.28. Differences within a host missed by 0.14 eV, which is 90% of their mean size, though those over 0.2 eV had the right sign in 93% of pairs. The only three in oxides (Ga₂O₃ and ZnO) were all about 0.4 eV too shallow (34 to 71% of their depth). HSE06's gaps of GaN and AlN are 8% too narrow, and the other hybrids' 5 to 16% too wide. Oxides' gaps may be further off.", "relaxation_energies": "Missed. 20 were too large by 0.17 eV on average (53% of the measured mean), as an offset and not a factor, and the other hybrids' were larger still. In GaN about 0.07 eV of that comes from how the measured ones are defined. Changes within a host were good to 28%, and those over 0.1 eV had the right sign in 96% of pairs. Ten phonon energies were 37% too low, largely as they leave out the ions beyond the cell.", "light": "Missed. All 16 energies were too low, by 0.45 eV on average (17%; DD-r²SCAN's missed by 12% and HISS's by 11%) and by up to 1.3 in ZnO, though changes over 0.2 eV within a host all had the right sign. Ten widths in GaN were within 11% on average, but their order was unreliable.", "cross_sections": "Missed badly. 30 of 44 got a value. The 16 that release under three times their relaxation energy were off by a median factor of 10, and by up to 10⁵. The other 14 were off by a median factor of about 6,000, and by up to 10¹⁰ or more, nearly all too low, as were all 7 at attractive centres.", "barriers": "Missed. The cross-sections' own had a value for only 11, which missed by 0.02 eV on average, or as much as their size. Of the 16 classical barriers on the curves, 8 were under 0.1 eV, and the rest were 0.12 to 2.3 eV. So a high barrier or a small cross-section here doesn't show that the real capture is slow."}, "known_error": "A random sample, of 69 levels of 25 defects, was repeated in HSE06 in a cell about twice as large, at one k-point. In gaps over 2 eV the levels moved by 0.3% of the gap on average, the relaxation energies by 1.5% of their mean and the barriers by 5% of theirs. In narrower gaps those were 1.3%, 7% and 27%, the last mostly in a few cases. Cross-sections typically moved under twofold, but at worst by over 10⁵ (in Ge). By the later, fuller set of those repeats, about one in nine distances between the minima, and one in seven Huang–Rhys factors, moved by 10% or more. Searching 26 crossings in all coordinates changed their barriers by about 20% of their mean, and lowered 5 by over 0.1 eV. In a small cell, VASP's HSE06 repeated 172 sums of the two relaxation energies to 0.3% of their mean in the wider gaps, and to 0.5% in the narrower. In one more it ended in another electronic state, and was 55% higher. A barrier that rests on an extended curve is rough. Searching 47 defects again, with three times the random moves, found a state that was over 0.1 eV lower at 5 of their 154 stable charges (3%), all in oxides.", "definitions": "Q is the mass-weighted distance along the straight line from the higher charge's minimum (x = 0) to the lower's (x = 1). A charge's relaxation energy is its energy at the other's structure above its own minimum. Its phonon energy is from the cell's curvature along Q about that minimum, and its Huang–Rhys factor counts the phonons in its relaxation. A barrier on the curves is the least classical energy at which the two states meet, with the carrier at its band's edge. Tunnelling or a crossing off the line can make a real activation energy far lower, and a repulsive centre's field adds to it. Marcus's is (released − λ)²/4λ, for the mean relaxation energy λ, where the two are within twofold. A capture is inverted if it releases more than the final charge's relaxation energy. Light's energies are vertical ones, between the level and that band's edge. They're given where they lie in the gap and both charges keep the carrier on the defect, and don't show that it glows. A width is at half height, for a Gaussian. It takes one vibration along the line for all those in the cell, and so is narrower than they would give wherever soft and stiff ones both take part. A cross-section is for direct capture by many phonons alone, into one final structure, and is the coefficient over √(3kT/m), with the density-of-states mass. It leaves out capture through excited or hydrogen-like states, other vibrations, Auger capture and light, so a real one can be far larger. The carrier is taken to be in its band, though many oxides trap holes by themselves. A host's atom between the sites, with an empty site beside it, has sometimes just swung aside by about 1 Å, with its bonds whole. A small v is a vacancy.", "band_gap_eV": {"HSE06": 5.77, "DD-r²SCAN": 6.95, "HISS": 6.62, "r²SCAN": 4.99}, "level_above_valence_band_eV": {"HSE06": 0.68, "DD-r²SCAN": 1.13, "HISS": 1.14, "r²SCAN": 0.08}, "distance_between_the_minima_u½Å": {"HSE06": 0.64, "DD-r²SCAN": 0.62, "HISS": 0.62, "r²SCAN": 0.63}, "longest_move_of_an_atom_Å": {"HSE06": 0.05, "DD-r²SCAN": 0.04, "HISS": 0.04, "r²SCAN": 0.05}, "part_of_each_relaxation_energy_from_ions_beyond_the_cell_eV": 0.21, "states": [{"charge": 3, "net_spin_μB": 2, "structure_in_HSE06": "One Ta lies between the sites, with 6 N at 2.34 Å and 6 Si at 2.86 Å. Only an atom's twelve nearest neighbours are counted, and others may be as near as the last.", "relaxation_energy_eV": {"HSE06": 0.47, "DD-r²SCAN": 0.49, "HISS": 0.5, "r²SCAN": 0.44}, "phonon_energy_meV": {"HSE06": 74, "DD-r²SCAN": 78, "HISS": 81, "r²SCAN": 71}, "Huang_Rhys_factor": {"HSE06": 5.1, "DD-r²SCAN": 5.2, "HISS": 5.2, "r²SCAN": 4.9}}, {"charge": 2, "net_spin_μB": 3, "structure_in_HSE06": "One Ta lies between the sites, with 6 N at 2.37 Å and 6 Si at 2.85 Å. Only an atom's twelve nearest neighbours are counted, and others may be as near as the last.", "relaxation_energy_eV": {"HSE06": 0.47, "DD-r²SCAN": 0.48, "HISS": 0.5, "r²SCAN": 0.45}, "phonon_energy_meV": {"HSE06": 73, "DD-r²SCAN": 77, "HISS": 80, "r²SCAN": 71}, "Huang_Rhys_factor": {"HSE06": 5.1, "DD-r²SCAN": 5.2, "HISS": 5.2, "r²SCAN": 4.9}}], "electron_capture": {"reaction": "Ta_i(+3) + e⁻ → Ta_i(+2)", "centre": "attractive", "energy_released_eV": {"HSE06": 5.09, "DD-r²SCAN": 5.82, "HISS": 5.48, "r²SCAN": 4.91}, "barrier_on_the_curves_eV": {"HSE06": "over 2.5", "DD-r²SCAN": "over 2.5", "HISS": "over 2.5", "r²SCAN": "over 2.5"}, "Marcus's_barrier_eV": {"HSE06": "over 2.5", "DD-r²SCAN": "over 2.5", "HISS": "over 2.5", "r²SCAN": "over 2.5"}, "emitted_light_eV": {"HSE06": 4.62, "DD-r²SCAN": 5.33, "HISS": 4.99, "r²SCAN": 4.47}, "its_width_at_0_K_eV": {"HSE06": 0.5, "DD-r²SCAN": 0.52, "HISS": 0.53, "r²SCAN": 0.49}, "absorbed_light_that_frees_the_carrier_eV": {"HSE06": 5.55, "DD-r²SCAN": 6.3, "HISS": 5.98}, "doubts_on_the_cross_section": "In HSE06 the capture releases over three times its relaxation energy, where one vibration gives far too little, and other routes usually take over. The coupling along the line is very weak, as it is where symmetry forbids it, so other vibrations, or a band just past the edge, may carry the capture. An attractive centre often captures much faster through its hydrogen-like states.", "direct_multiphonon_cross_section_at_300_K_cm²": {"HSE06": "under 1e-24", "DD-r²SCAN": "under 1e-24", "HISS": "under 1e-24", "r²SCAN": "under 1e-24"}, "in_HSE06": {"coupling_eV_per_u½Å": 0.002, "coupling_taken_at": "Ta_i(+2)", "Sommerfeld_factor_at_300_K": 43.0}}, "hole_capture": {"reaction": "Ta_i(+2) + h⁺ → Ta_i(+3)", "centre": "repulsive", "energy_released_eV": {"HSE06": 0.68, "DD-r²SCAN": 1.13, "HISS": 1.14, "r²SCAN": 0.08}, "barrier_on_the_curves_eV": {"HSE06": 0.02, "r²SCAN": 0.08}, "Marcus's_barrier_eV": {"HSE06": 0.02, "DD-r²SCAN": 0.22, "HISS": 0.21, "r²SCAN": 0.08}, "emitted_light_eV": {"HSE06": 0.21, "DD-r²SCAN": 0.65, "HISS": 0.64}, "its_width_at_0_K_eV": {"DD-r²SCAN": 0.52}, "absorbed_light_that_frees_the_carrier_eV": {"HSE06": 1.15, "DD-r²SCAN": 1.62, "HISS": 1.64, "r²SCAN": 0.52}, "doubts_on_the_cross_section": "A point charge overstates the repulsion of so heavy or weakly screened a carrier.", "direct_multiphonon_cross_section_at_300_K_cm²": {"HSE06": 5.8e-23, "DD-r²SCAN": 5.3e-24, "HISS": 5.9e-24, "r²SCAN": 7.5e-24}, "its_range_among_the_hybrids_in_decades": 1.0, "in_HSE06": {"coupling_eV_per_u½Å": 0.018, "coupling_taken_at": "Ta_i(+3)", "Sommerfeld_factor_at_300_K": 2.1e-07, "coefficient_at_300_K_cm³_per_s": 6.8e-16, "cross_section_cm²": {"150 K": "under 1e-24", "450 K": 5.3e-22}, "its_activation_energy_near_300_K_eV": 0.15}}, "agreement_between_methods": {"the_level_lies": {"in the gap's lower half": "HSE06, DD-r²SCAN, HISS and r²SCAN"}, "the_lower_barrier_on_the_curves_is": {"the hole's": "HSE06, DD-r²SCAN, HISS and r²SCAN"}, "the_electron's_capture_is": {"inverted": "HSE06, DD-r²SCAN, HISS and r²SCAN"}, "the_hole's_capture_is": {"inverted": "HSE06, DD-r²SCAN and HISS", "not inverted": "r²SCAN"}, "range_of_λ_among_the_hybrids_as_percent_of_its_mean": 7}, "atoms_in_HSE06": {"orbital_that_takes_the_carrier": "By Löwdin's projections at x = 0.5 and one k-point, which can make like atoms differ, it has 88% on Ta1 (mostly d), and 1% on the half of the atoms that is furthest from the defect.", "bonds_and_near_distances_that_change_most_Å_from_+3_to_+2": ["N2–Ta1 2.341 → 2.375", "N1–Ta1 2.341 → 2.374", "N5–Ta1 2.342 → 2.375", "N4–Ta1 2.342 → 2.374", "N3–Ta1 2.342 → 2.374", "N6–Ta1 2.342 → 2.374"], "columns": "atom | place at x = 0, in Å from the defect's middle | move to x = 1, in Å | moments at x = 0 and 1, in μB | Bader charges likewise", "nearest_atoms": ["Ta1 | 0.00 0.00 0.00 | 0.00 0.00 0.00 | 1.49 2.16 | 1.98 1.47", "N1 | 0.94 -2.02 0.71 | 0.01 -0.03 0.00 | 0.02 0.03 | -2.33 -2.36", "N2 | 1.28 1.83 0.71 | 0.02 0.03 0.00 | 0.02 0.03 | -2.33 -2.36", "N3 | -0.94 2.02 -0.71 | -0.01 0.03 0.00 | 0.02 0.03 | -2.33 -2.36", "N4 | -1.28 -1.83 -0.71 | -0.02 -0.03 0.00 | 0.02 0.03 | -2.33 -2.36", "N5 | -2.22 0.19 0.71 | -0.03 0.00 0.00 | 0.02 0.03 | -2.33 -2.36", "N6 | 2.22 -0.19 -0.71 | 0.03 0.00 0.00 | 0.02 0.03 | -2.33 -2.36", "N7 | -1.01 2.17 2.19 | -0.02 0.04 0.01 | 0.01 0.03 | -2.38 -2.39", "N8 | -1.37 -1.96 2.19 | -0.02 -0.04 0.01 | 0.01 0.03 | -2.38 -2.39", "N9 | 1.37 1.96 -2.19 | 0.02 0.04 -0.01 | 0.01 0.03 | -2.38 -2.39"]}, "curves_in_HSE06": {"columns": "x | Q in u½Å | the cell's energy in eV above its own minimum, of Ta_i(+3) | of Ta_i(+2). Brackets mark a point that the curve leaves out, as one charge's electrons are changing their state there or before it, and a dash one that wasn't obtained.", "points": ["-3.10 | -1.98 | 2.602 | 4.384", "-2.28 | -1.45 | 1.402 | 2.808", "-1.50 | -0.96 | 0.602 | 1.628", "-0.73 | -0.46 | 0.142 | 0.778", "0.00 | 0.00 | 0.000 | 0.259", "0.25 | 0.16 | 0.016 | 0.146", "0.50 | 0.32 | 0.066 | 0.065", "0.75 | 0.48 | 0.147 | 0.016", "1.00 | 0.64 | 0.261 | 0.000", "1.73 | 1.10 | 0.779 | 0.139", "2.53 | 1.61 | 1.634 | 0.598", "3.34 | 2.13 | 2.818 | 1.397", "4.20 | 2.67 | (4.224) | 2.595"]}, "host_crystal": {"primitive_cell_Å": ["0.0000 0.0000 -2.9061", "3.8027 -6.5865 0.0000", "-7.6055 0.0000 0.0000"], "supercell_matrix": [[0, 2, 1], [0, 1, -1], [-4, -1, 0]], "nearest_image_Å": 13.2, "means_over_directions_in_r²SCAN": {"optical_permittivity": 4.02, "static_permittivity": 7.75, "mean_longitudinal_optical_phonon_meV": 130}, "masses_of_one_band_and_valley_in_HSE06": {"electron": {"density_of_states": 0.71, "harmonic_mean": 0.47}, "hole": {"density_of_states": 1.0, "harmonic_mean": 0.96}}}, "run_times": ["HSE06 relaxation and search for lower electronic states in our DFT code, 3 runs (169 atoms): 22 to 34 s each on one H100.", "HSE06 in our DFT code: both charges' relaxations, the points of both curves, and the searches for lower electronic states (169 atoms): 182 s on one H100.", "HSE06 relaxation of the perfect supercell, and band edges in the primitive cell, in our DFT code (168 atoms): 27 s on one H200.", "HSE06 electron–phonon couplings with the band edges in our DFT code (169 atoms): 137 s on one H100.", "DD-r²SCAN in our DFT code: both charges' relaxations, the points of both curves, and the searches for lower electronic states (169 atoms): 222 s on one H100.", "DD-r²SCAN relaxation of the perfect supercell, and band edges in the primitive cell, in our DFT code (168 atoms): 17 s on one H200.", "HISS in our DFT code: both charges' relaxations, the points of both curves, and the searches for lower electronic states (169 atoms): 237 s on one H100.", "HISS relaxation of the perfect supercell, and band edges in the primitive cell, in our DFT code (168 atoms): 37 s on one H200.", "r²SCAN in our DFT code: both charges' relaxations, the points of both curves, and the searches for lower electronic states (169 atoms): 590 s on 32 vCPUs (AMD EPYC).", "r²SCAN relaxation of the perfect supercell, and band edges in the primitive cell, in our DFT code (168 atoms): 12 s on 32 vCPUs (AMD EPYC)."]}